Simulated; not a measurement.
{"formula": "RbCeNiSe3", "space_group": "Cmcm", "property": "relaxed structure and formation energy", "method": {"name": "r²SCAN+rVV10", "program": "dft", "known_error": "On compounds with a large volume per atom in our tests, it missed measured formation enthalpies by 0.06 eV per atom and volumes by 1.7% on average. Its competing phases and elements may have used any of our builds. Put on one zero, their energies agreed within 0.13 meV per atom in nine of ten, but about one magnetic run in fifty ended in another state."}, "notes": ["A learned potential took the relaxation's first steps, and DFT finished it. No distortion of lower symmetry was looked for, except any that an order of spins or orbitals brings, so the crystal may be unstable against one.", "The hull is built from a list of measured and predicted phases of these elements, in the same method. Most of those were relaxed by a learned potential and then loosely by DFT, which in a few left the potential's cell as it was.", "In our tests the cohesive energies of 22 transition metals missed by 0.4 eV per atom on average, and a compound carries its elements' errors in proportion.", "A label such as Se1 counts that element's sites, in the structure's order.", "Our list of phases has no other structure of this formula, so none was compared.", "r²SCAN leaves the 4f electron of trivalent Ce at the Fermi level, which can make an insulator a metal. A partly filled 4f shell has several states in r²SCAN, and a calculation can end in one that is up to 0.1 eV per atom above the lowest.", "Its gap is called direct or indirect in the zone of the magnetic cell, which is twice as large as the crystal's primitive cell and folds its bands.", "r²SCAN's large moments can open a gap in a chalcogenide or pnictide of Fe, Co or Ni that is really a metal, as FeSe is, though a real gap may also be over twice as wide.", "r²SCAN+rVV10 can choose the wrong magnetic order, or give one to a crystal that really has none.", "The moment on Ce is the spin alone, without the orbital moment, which opposes the spin and is usually larger."], "caution": "Some of these results are doubtful; see the notes after them.", "values": {"formation_energy_eV_per_atom": -1.411, "energy_above_hull_meV_per_atom": 53, "cohesive_energy_eV_per_atom": 4.44, "band_gap_eV": 0.49, "gap_is_direct": false, "least_direct_gap_eV": 0.56, "density_g_per_cm3": 5.22, "volume_Å3_per_atom": 27.65, "magnetic_order": "antiferromagnetic", "kind_of_order_is_decided_in_this_method": true, "net_moment_μB_per_formula_unit": 0.0, "dimensions_of_bonding": 3, "is_polar": false, "nearest_neighbours_Å": {"Ni–Se": 2.4, "Ce–Se": 2.84, "Rb–Se": 3.42}, "neighbours": {"Rb": "8 Se (2 at 3.42, 4 at 3.49 and 2 at 3.84 Å)", "Ce": "6 Se (2 at 2.84 and 4 at 2.87 Å) [CeSe₆ octahedron, angles 87 to 93°]", "Ni": "4 Se (2 at 2.40 and 2 at 2.47 Å) [NiSe₄ tetrahedron, angles 108 to 114°]", "Se1": "2 Ni at 2.47 Å (114° apart), 2 Ce at 2.84 Å and 2 Rb at 3.42 Å", "Se2": "1 Ni at 2.40 Å, 2 Ce at 2.87 Å and 3 Rb (2 at 3.49 and 1 at 3.84 Å)"}, "shortest_distances_of_other_pairs_Å": {"Ce–Ni": 3.46, "Rb–Ni": 3.89}, "lowest_mixture_of_other_formulas": [{"formula": "RbCeSe2", "space_group": "R-3m", "share_of_atoms": 0.667, "formation_energy_eV_per_atom": -2.017, "structure_is_from": "the Materials Project"}, {"formula": "NiSe", "space_group": "P6_3/mmc", "share_of_atoms": 0.333, "formation_energy_eV_per_atom": -0.36, "structure_is_from": "the Materials Project"}], "energy_above_that_mixture_meV_per_atom": 53}, "structure": {"cell": {"a": 4.134, "b": 14.727, "c": 10.901}, "sites": [["Rb", "4c", 0, 0.2597, 0.25], ["Ce", "4a", 0, 0, 0], ["Ni", "4c", 0, 0.5361, 0.25], ["Se", "4c", 0, 0.9449, 0.25], ["Se", "8f", 0, 0.3739, 0.5663]], "relaxed_in": "r²SCAN+rVV10", "before_relaxation": {"source": "a calculated one from the Alexandria database", "space_group": "Cmcm", "cell": {"a": 4.144, "b": 15.271, "c": 10.925}, "sites": [["Rb", "4c", 0, 0.2571, 0.25], ["Ce", "4a", 0, 0, 0], ["Ni", "4c", 0, 0.5298, 0.25], ["Se", "4c", 0, 0.9437, 0.25], ["Se", "8f", 0, 0.3792, 0.5696]]}}, "notes_on_the_results": {"notes": ["Through its 6 Se, Ce shares edges with 2 Ce and 4 Ni, and corners with 2 Ce (Ce–Se–Ce 147°). Through its 4 Se, Ni shares edges with 4 Ce, and corners with 2 Ni (Ni–Se–Ni 114°). That count leaves out Rb.", "The formation energy is relative to bcc Rb, fcc Ce, ferromagnetic fcc Ni and trigonal Se.", "In its magnetic order, a distortion strains the crystal by up to 0.4% and shifts atoms by up to 0.08 Å, which is averaged out in the structure that is given."]}, "run_times": {"relaxation_and_ground_state": ["The learned potential PET-OMat, first guess at the structure, which DFT may not use (12 atoms): 11 s on 4 vCPUs (AMD EPYC).", "r²SCAN+rVV10 single point (12 atoms, 48 k-points, spin-polarised): 4.4 min on 4 vCPUs (Intel Xeon).", "r²SCAN+rVV10 single point, 2 runs (spin-polarised, light settings): 56 s (12 atoms, 81 k-points) and 1.9 min (24 atoms, 40 k-points) on 16 vCPUs (AMD EPYC).", "r²SCAN+rVV10 relaxation, 3 runs (spin-polarised): from 20 s (12 atoms, 81 k-points, 5 steps) to 38 s (24 atoms, 36 k-points, 6 steps) on 16 vCPUs (AMD EPYC), summing to 96 s.", "r²SCAN+rVV10 single point, 16 runs (spin-polarised): from 10 s (12 atoms, 81 k-points, light settings) to 1.9 min (24 atoms, 72 k-points) on 16 vCPUs, summing to 7.7 min.", "r²SCAN+rVV10 single point (12 atoms, 81 k-points, light settings): 8 s on 4 vCPUs (AMD EPYC).", "r²SCAN+rVV10 single point with band energies, 2 runs (24 atoms, 72 k-points, spin-polarised): 62 s (bands at 37 k-points) and 88 s (bands at 86 k-points) on 16 vCPUs (AMD EPYC).", "Together these used 4.2 vCPU-hours."]}}